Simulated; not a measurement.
{"material": "Y3InC", "space_group": "Pm-3m (221)", "method": "Plane-wave PAW DFT in our DFT code, on a perfect, fully ordered crystal, which may really be disordered, or stable only at another pressure or temperature. The main method, r²SCAN, relaxed it at 0 K within its space group, and searched its primitive cell for a lower electronic or magnetic state. Its Fermi surface is in r²SCAN, PBEsol, LAK (the meta-GGA of Lebeda, Aschebrock and Kümmel), HSE06 and r²SCAN with spin–orbit coupling, all from that structure and any moments, with no further search. Spin–orbit coupling is left out unless it's named. The interpolated bands were cut into sheets at a row of energies, for a thermal mean at 295 K, and Chambers's formula was summed over the electrons' semiclassical orbits on them, without magnetic breakdown. Except in any section on phonons, the scattering isn't calculated. Every state is assumed to have either the same mean free path λ or the same relaxation time, whose size then cancels from the weak-field Hall coefficient.", "definitions": "The Hall tensor R is that of E = (R B) × J, and is negative for electrons. Its mean is a third of its trace. The Hall density is 1/|eR|, from that mean, and counts the carriers only for a single round pocket. ρλ is the resistivity times an equal path, and its mean is that of the mean conductivity. The Hall mobility is the size of the mean R over the mean resistivity, so in an anisotropic metal it mixes directions. It's left out where the anisotropy is extreme, or puts it above the mobility for every choice of axes. The ballistic conductance is per area of the named plane. x lies along a, y in the plane of a and b, and z at right angles to both.", "tests": "Our tests, as shares of a Hall tensor's largest component (or of 0.5e-10 m³/C, if that is more), for assumed scattering: in the main method, finer meshes and sheets moved about 4,000 metals' tensors at 0 K by a median 0.3%, about one in 100 by over 10%, and the worst by 56%. Our own sum over the triangles stands in for the orbits where the usual sheets failed, where ρλ differs over tenfold between directions, or where the tensors at 0 and 295 K lie very far apart. In PBEsol, VASP with BoltzTraP2 repeated 131 cells of up to 8 atoms within a median 2.5% for equal paths and 5% for equal times, though a tenth were over about 20% off, and the worst 73%. The finer settings moved the mean transverse magnetoresistance at 100 T nm by a median 0.3% of itself and up to 20%, where it's over 0.001%. HSE06's k-mesh is twice as coarse as the others', and neither it nor the phonons' meshes were tested.", "lab_check": "Our Hall coefficients missed their lab check, which was fixed beforehand for equal paths. In 15 nonmagnetic compounds at room temperature, two of them silicides and none an aluminide, the main method's differed from the measured ones by a median 59%, with one sign wrong, and 5 of 14 elements' signs were wrong too. For equal times the compounds' differed by 57%, with no sign wrong. With the phonons' own scattering they differed by 39%, with no sign wrong, in the 14 that gave a value. Most of the measurements are of films or were read off figures, and three doubtful ones were left out. Other studies of three of our worst misses, which we looked for only afterwards, differ from those used by up to tenfold and lie nearer to ours, so these figures may overstate our errors up to twofold.", "series": ["Crystals in Pm-3m with 1 C, 1 In and 3 X in the primitive cell: Hall coefficients", "Crystals in Pm-3m with 1 C, 3 Y and 1 X in the primitive cell: Hall coefficients"], "doubts": ["Some of these results are doubtful; see the notes after them."], "with_the_phonons'_scattering": "Its phonons weren't calculated, so its stability is unchecked too.", "Hall_coefficient_at_295_K_for_assumed_scattering_1e-10_m3_C": {"r²SCAN": {"equal_mean_free_paths": -194.0, "equal_relaxation_times": -271.0}, "PBEsol": {"equal_mean_free_paths": -139.0, "equal_relaxation_times": -443.0}, "LAK": {"equal_mean_free_paths": -159.0, "equal_relaxation_times": -186.0}, "HSE06": {"equal_mean_free_paths": -201.0, "equal_relaxation_times": -198.0}, "r²SCAN with spin–orbit coupling": {"equal_mean_free_paths": -214.0, "equal_relaxation_times": -307.0}}, "its_mean_for_equal_paths": {"sign": "All 5 methods with a value have it negative, though they share that assumption.", "range_across_methods_1e-10_m3_C": 75.0, "as_percent_of_their_mean_size": 41.0}, "from_that_mean": {"r²SCAN": {"sign": "as of electrons", "Hall_density_1e22_per_cm3": 0.0322, "Hall_density_per_atom": 0.00766, "Hall_mobility_for_each_nm_of_path_cm2_V_s": 7.18}, "PBEsol": {"sign": "as of electrons", "Hall_density_1e22_per_cm3": 0.0448, "Hall_density_per_atom": 0.0107, "Hall_mobility_for_each_nm_of_path_cm2_V_s": 4.79}, "LAK": {"sign": "as of electrons", "Hall_density_1e22_per_cm3": 0.0392, "Hall_density_per_atom": 0.00933, "Hall_mobility_for_each_nm_of_path_cm2_V_s": 7.2}, "HSE06": {"sign": "as of electrons", "Hall_density_1e22_per_cm3": 0.031, "Hall_density_per_atom": 0.00738, "Hall_mobility_for_each_nm_of_path_cm2_V_s": 7.98}, "r²SCAN with spin–orbit coupling": {"sign": "as of electrons", "Hall_density_1e22_per_cm3": 0.0292, "Hall_density_per_atom": 0.00694, "Hall_mobility_for_each_nm_of_path_cm2_V_s": 7.2}}, "by_band_in_r²SCAN_for_equal_paths": {"about": "The bands near the Fermi level, upwards in energy, but for those with next to no part. Two that a screw axis sticks together on a face of the zone count as one.", "bands": [{"percent_of_the_conductivity": 0.0, "part_of_the_mean_Hall_coefficient_1e-10_m3_C": 0.01}, {"percent_of_the_conductivity": 0.1, "part_of_the_mean_Hall_coefficient_1e-10_m3_C": 1.09}, {"percent_of_the_conductivity": 39.9, "part_of_the_mean_Hall_coefficient_1e-10_m3_C": 121.0}, {"percent_of_the_conductivity": 59.6, "part_of_the_mean_Hall_coefficient_1e-10_m3_C": -314.0}, {"percent_of_the_conductivity": 0.4, "part_of_the_mean_Hall_coefficient_1e-10_m3_C": -1.79}]}, "magnetoresistance": {"about": "The rise of the resistivity in a field, in % and to no finer than 0.001, for equal paths. It depends only on the field times the path. A mean is over fields and currents along x, y and z. These values have no lab check.", "transverse_mean": {"r²SCAN": {"100 T nm": 7.0, "1000 T nm": 230.0}, "PBEsol": {"100 T nm": 7.4, "1000 T nm": 190.0}, "LAK": {"100 T nm": 6.4, "1000 T nm": 220.0}, "HSE06": {"100 T nm": 6.8, "1000 T nm": 240.0}, "r²SCAN with spin–orbit coupling": {"100 T nm": 6.4, "1000 T nm": 230.0}}, "longitudinal_mean": {"r²SCAN": {"100 T nm": 1.5, "1000 T nm": 12.0}, "PBEsol": {"100 T nm": 0.87, "1000 T nm": 5.8}, "LAK": {"100 T nm": 1.4, "1000 T nm": 12.0}, "HSE06": {"100 T nm": 1.6, "1000 T nm": 12.0}, "r²SCAN with spin–orbit coupling": {"100 T nm": 1.8, "1000 T nm": 13.0}}}, "Fermi_surface": {"r²SCAN": {"rho_lambda_1e-16_ohm_m2": 270.0, "mean_speed_1e5_m_s": 2.85, "ballistic_conductance_1e15_S_m2": {"(001)": 0.0294, "(110)": 0.0267, "(111)": 0.0272}}, "PBEsol": {"rho_lambda_1e-16_ohm_m2": 291.0, "mean_speed_1e5_m_s": 2.03, "ballistic_conductance_1e15_S_m2": {"(001)": 0.0271, "(110)": 0.0251, "(111)": 0.0251}}, "LAK": {"rho_lambda_1e-16_ohm_m2": 221.0, "mean_speed_1e5_m_s": 3.16, "ballistic_conductance_1e15_S_m2": {"(001)": 0.036, "(110)": 0.0326, "(111)": 0.0332}}, "HSE06": {"rho_lambda_1e-16_ohm_m2": 253.0, "mean_speed_1e5_m_s": 3.56, "ballistic_conductance_1e15_S_m2": {"(001)": 0.0315, "(110)": 0.0285, "(111)": 0.0291}}, "r²SCAN with spin–orbit coupling": {"rho_lambda_1e-16_ohm_m2": 297.0, "mean_speed_1e5_m_s": 2.74, "ballistic_conductance_1e15_S_m2": {"(001)": 0.0265, "(110)": 0.0243, "(111)": 0.0249}}}, "at_0_K": {"Hall_coefficient_1e-10_m3_C": {"r²SCAN": {"equal_mean_free_paths": -313.0, "equal_relaxation_times": -401.0}, "PBEsol": {"equal_mean_free_paths": -482.0, "equal_relaxation_times": -1360.0}, "LAK": {"equal_mean_free_paths": -229.0, "equal_relaxation_times": -245.0}, "HSE06": {"equal_mean_free_paths": -275.0, "equal_relaxation_times": -256.0}, "r²SCAN with spin–orbit coupling": {"equal_mean_free_paths": -378.0, "equal_relaxation_times": -490.0}}, "largest_change_of_a_component_with_finer_meshes_and_sheets_in_r²SCAN": {"equal_mean_free_paths": {"1e-10_m3_C": 0.68, "percent_of_the_largest_component": 0.2}, "equal_relaxation_times": {"1e-10_m3_C": 1.5, "percent_of_the_largest_component": 0.4}}}, "copper_calculated_likewise": {"Hall_coefficient_at_295_K_1e-10_m3_C": {"with_the_phonons'_scattering": {"r²SCAN": -0.399, "PBEsol": -0.389, "RPBE": -0.477}, "equal_mean_free_paths": {"r²SCAN": -0.357, "PBEsol": -0.358, "LAK": -0.35, "HSE06": -0.375}, "equal_relaxation_times": {"r²SCAN": -0.452, "PBEsol": -0.453, "LAK": -0.444, "HSE06": -0.472}}, "transverse_magnetoresistance_at_100_T_nm_percent": {"r²SCAN": 0.027, "PBEsol": 0.027, "LAK": 0.027, "HSE06": 0.028}}, "structure_in_r²SCAN": {"conventional_cell": {"lengths_A": [4.919, 4.919, 4.919], "angles_deg": [90.0, 90.0, 90.0]}, "primitive_vectors_A": [[4.919, 0.0, 0.0], [0.0, 4.919, 0.0], [0.0, 0.0, 4.919]], "fractional_sites": [["Y", 0.0, 0.5, 0.5], ["Y", 0.5, 0.0, 0.5], ["Y", 0.5, 0.5, 0.0], ["In", 0.0, 0.0, 0.0], ["C", 0.5, 0.5, 0.5]]}, "notes_on_the_results": {"doubts": ["In r²SCAN, PBEsol, LAK, HSE06 and r²SCAN with spin–orbit coupling its Fermi surface is small, so a slight shift of its bands or slight doping could change these values greatly."]}, "run_times": ["r²SCAN relaxation of the crystal, with a search for lower electronic states, in our DFT code (5 atoms): 28 s on 32 vCPUs (Intel Xeon).", "r²SCAN Fermi sheets at 295 K, with their orbits in a magnetic field, in our DFT code (5 atoms): 27 s on 16 vCPUs (AMD EPYC).", "r²SCAN Fermi sheets at 0 K, with their orbits in a magnetic field, in our DFT code, 2 runs (5 atoms): 7 to 9 s each on 16 vCPUs (AMD EPYC, Intel Xeon).", "PBEsol Fermi sheets at 295 K, with their orbits in a magnetic field, in our DFT code (5 atoms): 43 s on 16 vCPUs (Intel Xeon).", "PBEsol Fermi sheets at 0 K, with their orbits in a magnetic field, in our DFT code (5 atoms): 10 s on 16 vCPUs (Intel Xeon).", "LAK Fermi sheets at 295 K, with their orbits in a magnetic field, in our DFT code (5 atoms): 25 s on 16 vCPUs (AMD EPYC 9755).", "LAK Fermi sheets at 0 K, with their orbits in a magnetic field, in our DFT code (5 atoms): 15 s on 16 vCPUs (Intel Xeon).", "HSE06 Fermi sheets at 295 K, with their orbits in a magnetic field, in our DFT code (5 atoms): 48 s on 16 vCPUs (Intel Xeon).", "HSE06 Fermi sheets at 0 K, with their orbits in a magnetic field, in our DFT code (5 atoms): 28 s on 16 vCPUs (Intel Xeon).", "r²SCAN with spin–orbit coupling Fermi sheets at 295 K, with their orbits in a magnetic field, in our DFT code (5 atoms): 36 s on 16 vCPUs (Intel Xeon).", "r²SCAN with spin–orbit coupling Fermi sheets at 0 K, with their orbits in a magnetic field, in our DFT code (5 atoms): 14 s on 16 vCPUs (Intel Xeon)."]}